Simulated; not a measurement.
{"formula": "Ta(O2)F5", "space_group": "Imm2", "property": "electric field gradients and quadrupole couplings", "method": {"name": "r²SCAN+rVV10", "program": "dft", "known_error": "In our tests on 74 crystals, none a known magnet or with a U, 83 quadrupole couplings lay typically 10% from the measured ones, but small ones can be far off, and in four salts with nearly degenerate d orbitals Fe's Mössbauer splittings were mostly 1.6 to 3 times too large."}, "notes": ["The gradients are for atoms at rest. Vzz is the tensor's principal value of largest size. A coupling is the size of eQVzz/h, for the isotope's tabulated quadrupole moment Q (Stone, IAEA, INDC(NDS)-0833, 2021). A site's number counts its element's sites in the structure's order.", "Spin–orbit coupling is left out, which can move the gradients at and beside Ta. In our tests it moved some heavy elements' by next to nothing, and Bi's in Bi₂Se₃ by over half.", "The gradients are those of the magnetic state, whose order, uneven filling of the orbitals or slight distortion can give a site a gradient or an asymmetry that the structure's symmetry forbids. Where it makes a site's atoms differ, the largest is given. An NQR line leaves out the hyperfine field of that order, which would split it.", "The remaining notes are on the crystal's structure and ground state.", "Where the moments lie on non-metals, the gap in r²SCAN+rVV10 can be far narrower than a hybrid functional's.", "With spin–orbit coupling a gap in r²SCAN+rVV10 is usually too narrow, so it needn't be nearer the real one than the gap without.", "r²SCAN+rVV10 can choose the wrong magnetic order, or give one to a crystal that really has none."], "values": {"sites": {"Ta": {"Vzz_1e21_V_per_m2": 60.2, "asymmetry": 0.01, "isotope": "181Ta", "quadrupole_coupling_size_MHz": 4613, "highest_NQR_line_MHz": 988}, "O1": {"Vzz_1e21_V_per_m2": 14.3, "asymmetry": 0.03, "Vzz_axis": "along c (towards a neighbouring O)", "isotope": "17O", "quadrupole_coupling_size_MHz": 8.85, "highest_NQR_line_MHz": 2.65}, "O2": {"Vzz_1e21_V_per_m2": 14.4, "asymmetry": 0.02, "Vzz_axis": "along c (towards a neighbouring O)", "isotope": "17O", "quadrupole_coupling_size_MHz": 8.89, "highest_NQR_line_MHz": 2.67}, "F1": {"Vzz_1e21_V_per_m2": 11.3, "asymmetry": 0.01}, "F2": {"Vzz_1e21_V_per_m2": 4.64, "asymmetry": 0.66}}}, "structure": {"cell": {"a": 7.182, "b": 8.109, "c": 4.161}, "sites": [["Ta", "2a", 0, 0, 0], ["O", "2b", 0, 0.5, 0.0854], ["O", "2b", 0, 0.5, 0.7954], ["F", "2a", 0, 0, 0.4587], ["F", "8e", 0.1803, 0.1599, 0.9228]], "relaxed_in": "r²SCAN+rVV10", "starting_structure": "a calculated one from the Alexandria database"}, "ground_state": {"method": "r²SCAN+rVV10", "program": "dft", "energy_above_hull_meV_per_atom": 80, "magnetic_order": "antiferromagnetic"}, "notes_on_the_results": {"notes": ["By Löwdin's projections, O1's p orbital along the axis of Vzz holds 1.17 electrons, and the two across it 1.49 each on average; O2's p orbital along the axis of Vzz holds 1.17 electrons, and the two across it 1.49 each on average. These counts move charge from anions to cations, so they compare only between sites with like neighbours, and to about 0.03 electron. In our tests such counts followed large changes of a gradient, but not always those of about 10%."]}, "run_times": {"this_property": ["r²SCAN+rVV10 single point with electric field gradients (16 atoms, 180 k-points, spin-polarised): 25 s on 16 vCPUs (AMD EPYC).", "r²SCAN+rVV10 single point (16 atoms, 180 k-points, spin-polarised): 30 s on 16 vCPUs (AMD EPYC).", "Together these used 15 vCPU-minutes."]}}